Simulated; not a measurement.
{"formula": "Hg2CdTe2Se", "space_group": "Cmc2_1", "property": "Seebeck coefficient against doping and temperature", "of": {"carriers": "electrons"}, "method": {"name": "Boltzmann equation at a constant relaxation time, on r²SCAN's bands with spin–orbit coupling and without rVV10", "program": "The DFT code and BoltzTraP2 26.3.1", "known_error": "In our tests on six undoped semimetals at 300 K, it had the wrong sign in four, and missed the measured coefficients by 9 to 177 μV/K. In later tests with the DFT code on ScAs and WSi₂, whose bands overlap by over 1 eV, it had the right signs, and missed their small coefficients by up to 7 μV/K. In our tests on 18 doped crystals with gaps under 1 eV in r²SCAN, it missed 76 measured coefficients by 24 μV/K in the median, and nine in ten by under 100."}, "notes": ["BoltzTraP2 interpolated the bands from 97 k-points that symmetry leaves distinct, and misses further points near the edges by about 3 meV.", "The undoped values hang on the gap, and the coefficient above all on the assumption that electrons and holes have the same relaxation time.", "Each mass is that of one parabolic band with as many electrons and the same conductivity or Seebeck coefficient. Those are of the electrons alone, and count the undoped crystal's own among them.", "The values without an axis are for grains of all orientations side by side.", "While one sign of carrier conducts, the coefficient depends on how the relaxation time changes with energy, and not on its length. The second set of values has scattering in proportion to the density of states, which in doped crystals missed measurements by more, nearly always falling short, and sometimes had the wrong sign.", "Doping only moves the Fermi level in the static crystal's bands, which is crude at 10²¹ per cm³. Phonon drag and polarons are left out, and whether the crystal can be so doped or so heated isn't calculated."], "caution": "Some of these results are doubtful; see the notes after them.", "values": {"net_doping_per_cm3": [1e+18, 1e+19, 1e+20, 1e+21], "seebeck_coefficient_microvolt_per_K": {"300 K": [-80, -40, null, null], "600 K": [-85, -76, null, null], "900 K": [-82, -94, null, null]}, "seebeck_coefficient_with_scattering_by_density_of_states_microvolt_per_K": {"300 K": [-27, -2, null, null], "600 K": [-32, -7, null, null], "900 K": [-33, -17, null, null]}, "seebeck_coefficient_by_axis_microvolt_per_K": {"a": {"300 K": [-74, -38, null, null], "600 K": [-80, -73, null, null], "900 K": [-80, -91, null, null]}, "b": {"300 K": [-77, -39, null, null], "600 K": [-81, -75, null, null], "900 K": [-78, -92, null, null]}, "c": {"300 K": [-90, -42, null, null], "600 K": [-93, -80, null, null], "900 K": [-88, -99, null, null]}}, "conductivity_over_relaxation_time_1e18_per_ohm_m_s": {"300 K": [0.69, 3.1, null, null], "600 K": [1.3, 3.0, null, null], "900 K": [2.3, 3.3, null, null]}, "conductivity_over_relaxation_time_by_axis_1e18_per_ohm_m_s": {"a": {"300 K": [0.78, 3.3, null, null], "600 K": [1.4, 3.2, null, null], "900 K": [2.4, 3.5, null, null]}, "b": {"300 K": [0.69, 3.0, null, null], "600 K": [1.3, 2.9, null, null], "900 K": [2.2, 3.2, null, null]}, "c": {"300 K": [0.61, 3.1, null, null], "600 K": [1.2, 3.0, null, null], "900 K": [2.3, 3.3, null, null]}}, "undoped_seebeck_coefficient_microvolt_per_K": {"300 K": -79, "600 K": -79, "900 K": -78}, "undoped_seebeck_coefficient_with_scattering_by_density_of_states_microvolt_per_K": {"300 K": -57, "600 K": -38, "900 K": -35}, "undoped_seebeck_coefficient_by_axis_microvolt_per_K": {"a": {"300 K": -73, "600 K": -75, "900 K": -76}, "b": {"300 K": -75, "600 K": -75, "900 K": -74}, "c": {"300 K": -92, "600 K": -87, "900 K": -84}}, "undoped_conductivity_over_relaxation_time_1e18_per_ohm_m_s": {"300 K": 0.44, "600 K": 1.2, "900 K": 2.2}, "undoped_conductivity_over_relaxation_time_by_axis_1e18_per_ohm_m_s": {"a": {"300 K": 0.52, "600 K": 1.3, "900 K": 2.4}, "b": {"300 K": 0.45, "600 K": 1.2, "900 K": 2.2}, "c": {"300 K": 0.36, "600 K": 1.1, "900 K": 2.2}}, "undoped_carriers_of_each_sign_per_cm3": {"300 K": 6.2e+17, "600 K": 2.7e+18, "900 K": 6.6e+18}, "fermi_level_above_the_conduction_band_bottom_eV": {"300 K": [0.1, 0.3, null, null], "600 K": [0.15, 0.29, null, null], "900 K": [0.21, 0.29, null, null]}, "conductivity_mass_in_electron_masses": {"300 K": [0.047, 0.09, null, null], "600 K": [0.069, 0.094, null, null], "900 K": [0.092, 0.11, null, null]}, "seebeck_mass_in_electron_masses": {"300 K": [0.034, 0.061, null, null], "600 K": [0.046, 0.063, null, null], "900 K": [0.061, 0.069, null, null]}, "highest_power_factor_over_relaxation_time_1e10_W_per_m_K2_s": {"300 K": 0.49, "600 K": 1.8, "900 K": 3.6}, "doping_at_that_power_factor_per_cm3": {"300 K": 1e+19, "600 K": 2e+19, "900 K": 3e+19}, "seebeck_coefficient_at_that_power_factor_microvolt_per_K": {"300 K": -40, "600 K": -67, "900 K": -73}, "gap_of_these_bands_eV": 0.0}, "structure": {"cell": {"a": 13.534, "b": 7.8, "c": 7.412}, "sites": [["Hg", "8b", 0.162, 0.1741, 0], ["Cd", "4a", 0, 0.3512, 0.4734], ["Te", "8b", 0.1625, 0.1696, 0.6183], ["Se", "4a", 0, 0.3384, 0.1166]], "relaxed_in": "r²SCAN+rVV10", "starting_structure": "a calculated one from the Alexandria database"}, "ground_state": {"method": "r²SCAN+rVV10", "program": "dft", "energy_above_hull_meV_per_atom": 36, "magnetic_order": "none"}, "notes_on_the_results": {"notes": ["The undoped crystal's own electrons and holes change the coefficient by 10 μV/K or more up to 10¹⁸ per cm³ at 300 K, up to 10¹⁸ at 600 K and up to 10¹⁹ at 900 K, and the second set's often at heavier doping and lower temperature too. Those values hang on the gap, and on giving electrons and holes the same relaxation time. r²SCAN can close a real gap. HSE06 gives these bands a gap of 0.25 eV.", "The bands have next to no gap or overlap, against a gap of 0.08 eV without spin–orbit coupling. A narrow gap or an overlap can change much with the method, and these results with it.", "Within 0.3 eV of their bottom, the conduction bands have minima at Γ (one valley).", "If the real crystal has a gap, even HSE06 may leave it too narrow or closed, since the structure was relaxed without one, which can move the bonds that set it.", "A null Seebeck coefficient at one doping is where the Fermi level would lie over 0.5 eV beyond the gap, which wasn't calculated.", "The highest power factor is sought among the dopings of 10¹⁷ to 10²¹ per cm³ that give the coefficient the carriers' own sign, and leave the Fermi level within 0.5 eV of the gap. At 300, 600 and 900 K its coefficient is under 100 μV/K in size, so the carriers' own conduction of heat would leave a poor thermoelectric.", "The remaining notes are on the crystal's structure and ground state.", "The ground state's bands, in r²SCAN+rVV10, touch or overlap only slightly, and that functional can close a real gap."]}, "run_times": {"this_property": ["r²SCAN single point (12 atoms, 3×3×3 k-mesh): 14 s on 4 vCPUs (AMD EPYC).", "r²SCAN single point (12 atoms, 240 k-points): 23 s on 16 vCPUs (AMD EPYC).", "r²SCAN single point with band energies (12 atoms, 120 k-points, bands at 122 k-points): 32 s on 16 vCPUs (AMD EPYC).", "r²SCAN single point with band energies, 2 runs (12 atoms, 120 k-points, bands at 4 k-points): 39 s each on 4 vCPUs (AMD EPYC).", "r²SCAN+SOC single point with band energies, 4 runs (12 atoms, 128 k-points): from 48 s (bands at 10 k-points) to 1.8 min (bands at 69 k-points) on 16 vCPUs (AMD EPYC), summing to 4.8 min.", "BoltzTraP2, band interpolation and Boltzmann transport (12 atoms, 12 bands, 97 irreducible k-points): 11 s on 4 vCPUs (AMD EPYC).", "BoltzTraP2, band interpolation and search for valleys (12 atoms, 12 bands, 97 irreducible k-points): 7 s on 4 vCPUs (AMD EPYC).", "Together these used 98 vCPU-minutes."]}}